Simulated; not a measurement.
{"defect": "one of the stack's own Si–Si bonds", "passivant": "O", "place": "1.5 Å into the Si₀.₇₅Ge₀.₂₅ from interface 1, strained Si₀.₇₅Ge₀.₂₅(001) under SiO₂", "stack": "SiO₂ on strained Si₀.₇₅Ge₀.₂₅(001)", "series": ["the passivants of one bond (at Si90–Si98, one of the stack's own Si–Si bonds) in a stack of SiO₂ on strained Si₀.₇₅Ge₀.₂₅(001), by the passivant"], "model": "The clean cell has 208 atoms and is 10.9 × 10.9 Å in the plane. It repeats 18 Å of Si₀.₇₅Ge₀.₂₅ and 12 Å of amorphous SiO₂, with no vacuum. In the plane the Si₀.₇₅Ge₀.₂₅ has r²SCAN's lattice constant of Si (a = 5.444 Å). The alloy is ordered, but its atoms that bond to the film's anions are all Si, and so are those that bear H. Its band edges are those of a 16-atom cell of another order, which in r²SCAN lay within 0.06 eV (about 10% of the gap) of the mean of six random 64-atom ones. The film is one small, fully bonded network of about 2.2 g/cm³, which stands in for the glass. The channel's atoms with one, two and three bonds to O number 2, 5 and 2 at interface 1, and 2, 5 and 0 at interface 2. The cell has the bonds of a model of SiO₂ on Si(001). That is one of 48 networks that were annealed by switching bonds under a model of springs, with six H atoms on chosen sorts of site. The learned potential PET-MAD relaxed the lowest, and r²SCAN chose among eight for a low energy, a clean gap, a small field in the channel and a usual density. The cell was aged until 47 anneals and pushes with PET-MAD proposed nothing that r²SCAN put 0.01 eV lower. r²SCAN then relaxed its atoms and its period. A real interface has many local structures, and this is only one. The disorder of so small a cell leaves a built-in field of about 0.5 V/nm in the film, in HSE06, which shifts its levels with depth. The alloy's order has two planes of pure Si and two of half Ge in turn, which a trend with depth will follow. The three planes beside interface 2 have no Ge.", "method": "Plane-wave PAW DFT in our DFT code, with waves that fade out about a cutoff of 510 eV and end at 561, the one k-point (¼, ¼, ¼) and 0.01 eV of Gaussian smearing. The meta-GGA r²SCAN and the screened hybrid HSE06 each relaxed all the atoms, at a fixed lattice. The learned potential PET-MAD, which knows no charge, relaxed 44 starts of the bare defect and 44 with the passivant, and proposed their forms. Rough neutral single points, and then the relaxed states' orbitals, suggested which charges could be stable with the Fermi level between about -1.6 and 2.5 eV on HSE06's scale below. No charge past ±4 was tried, nor past ±2 in a cell that differs from the clean one only by an O atom or an added H. r²SCAN relaxed the likeliest forms, and any that were built by rule, with the charge +2, +1 or 0 when bare and +2, +1 or 0 with the passivant. In each charge that the bare defect or the passivated one held, it also relaxed any new form among the lowest two that another learned potential found from those forms and 32 or more distortions. For the bare and the passivated defect that search had two rounds, whose starts and forms are counted together, repeats included. The second had more and other distortions, and handed up to twice as many forms to r²SCAN. HSE06 relaxed the lowest of them, and further starts. Each charge's lowest state was then solved again with a free spin and a search for lower electronic states. A charge counts only if it stays at the defect, and its periodic images are removed by this study's own solution of Komsa and Pasquarello's model for layered dielectrics. The single points are only of the charges that HSE06 holds. So small a cell can't show a shallow level. A layer's band edges are calculated apart, in the same functional on a k-mesh, and lined up by the potential at its inner atoms. They are the bulk material's, and lack a thin layer's confinement, though a monolayer's are those of the lone sheet. A crystal's have r²SCAN's shift from spin–orbit coupling, which nothing else has, and a glass's lie in the tails of its bands. No energy has vibrations or temperature.", "known_errors": "Against 10 measured activation energies of H₂'s reaction with dangling bonds and of the H's loss, with zero-point terms, HSE06 was 0.35 eV off on average (16% of their size). That missed our marks, but beat predicting no change between like cases. The others' mean misses were: HISS 0.36 eV (17%), r²SCAN 0.39 eV (18%). At the Si and Ge of a channel, its barriers counted from H₂ in the gas were on average 0.33 eV too low (21%), and its energies to free an H atom 0.48 eV too high (18%). Some of the measured barriers count from H₂ dissolved in the oxide, which could move that first error by 0.1 eV (6%) either way. Those are all in Si, SiGe, SiC or SiO₂, and no other material's, passivant's or step's energy was checked. r²SCAN's anharmonic X–H stretches were on average 2.6% from 12 measured ones, some of them on free surfaces. That failed our check, as it did no better between like cases than predicting no change. Against 10 measured levels of dangling bonds at Si and SiC under SiO₂, HSE06 was 0.58 eV off on average (28% of the gap). That failed our check, as it did no better between like cases than predicting no change. On Si its +1/0 levels were on average 0.31 eV too low (28%), and its 0/−1 levels 0.13 eV too high (12%). On SiC those of a C adatom over a second-layer C, which may not be the measured centre, were 2.01 eV too high (62%). Against 46 measured levels of main-group defects in bulk crystals, placed in the middle of such stacks' channels, HSE06 gave a value for 43, and was 0.13 eV off on average (7% of the gap). That missed our marks, but beat predicting no change between like cases. Against 24 measured levels of transition metals placed likewise, HSE06 was 0.18 eV off on average (13% of the gap). That passed our check. Against 9 measured levels in insulators, which are less surely assigned, HSE06 gave a value for 7, and was 0.54 eV off on average (8% of the insulator's calculated gap), mostly too low. That missed our marks, but beat predicting no change between like cases. Against 36 measured valence offsets at insulators, HSE06 was 0.73 eV off on average (36% of their size), mostly too low. That missed our marks, but beat predicting no change between like cases. HSE06's isotropic hyperfine couplings were a median of 22% from 9 measured ones. That missed our marks, but beat predicting no change between like cases. A 4×4 k-mesh moved r²SCAN's formation energies of seven defects by up to 0.03 eV (about 1%) in a stack on Si that is 12 Å wide, and a Si vacancy's by 0.18 eV (about 5%) in one of 11 Å. The search for forms had one round unless the method says two, and it can miss a lower one, above all in a glass. After one round, a harder search put some charge over 0.1 eV lower in r²SCAN in 18 of 70 random defects, by 0.55 eV on average (19% of those formation energies) and up to 1.3. After two, a third round did so in 8 of 50 others, by 0.47 eV on average (23% of those formation energies) and up to 1.0. A state with fewer than two unpaired electrons had our DFT code's light search for lower electronic states, and its standard one lowered none of 180 such states. In 139 defects, VASP's r²SCAN levels on the same structures differed by 0.02 eV on average (0.8% of the first layer's HSE06 gap). In 73 cases drawn at random, a wider search from another seed found a passivated form over 0.1 eV lower in r²SCAN for 21, by up to 3.44 eV (74% of its binding energy). In 69 cases, VASP's r²SCAN binding energy on the same structures differed by 0.03 eV on average (0.5%).", "notes": ["In HSE06's charge +2 the named bond is still whole, and another has broken.", "Where a charge has rebonded, that goes into its binding and reaction energies too.", "At a level outside the gap of Si₀.₇₅Ge₀.₂₅, one of the two charges would in time give its carrier to those bands. It stays at the defect here, since this thin cell's gap is wider or its own atoms hold it.", "With the passivant: In HSE06's charge +1 every held start rebonded, so that the defect left the site at which it was made, or spread into the glass. A level to a charge that stayed includes that rearrangement, which needn't be undone when the carrier returns.", "With the passivant: In r²SCAN charge +2 lies 0.72 eV lower, by its relaxation alone, once the defect has moved to a site nearby, which isn't counted here."], "conventions": "Edges, levels and orbitals count from each functional's own valence edge of Si₀.₇₅Ge₀.₂₅, where that layer comes nearest to the bare defect. A built-in field makes that edge vary with depth, which moves any energy that changes the charge. A binding energy is what it takes to remove the passivant, and a reaction energy is negative where passivation gives energy off. An energy at an edge or at mid-gap has the Fermi level there in Si₀.₇₅Ge₀.₂₅, and each defect in its lowest held charge. Atoms keep their numbers in the clean stack, added ones follow those, and z runs across the layers. Each near atom is at its periodic image nearest the defect, so a bond may cross the cell's edge. An IAO charge is an atom's charge in our DFT code's intrinsic atomic orbitals.", "band_edges_eV": {"HSE06": {"Si₀.₇₅Ge₀.₂₅": {"valence": 0.0, "conduction": 0.91}, "amorphous SiO₂": {"valence": -3.74, "conduction": 3.73}}, "HISS": {"Si₀.₇₅Ge₀.₂₅": {"valence": 0.0, "conduction": 1.17}, "amorphous SiO₂": {"valence": -4.26, "conduction": 4.28}}, "TASK": {"Si₀.₇₅Ge₀.₂₅": {"valence": 0.0, "conduction": 0.84}, "amorphous SiO₂": {"valence": -3.57, "conduction": 4.93}}, "r²SCAN": {"Si₀.₇₅Ge₀.₂₅": {"valence": 0.0, "conduction": 0.57}, "amorphous SiO₂": {"valence": -3.14, "conduction": 3.22}}, "G₀W₀ from HSE06, in the bulk crystal, on HSE06's scale, with no like correction to the defect's levels": {"known_error": "G₀W₀'s edges aren't shown to be better than the hybrids'. It has no vertex terms or vibrations, its gap of Si is 1.41 eV, or 26% over the 1.12 measured at room temperature, and a start from r²SCAN made seven crystals' gaps 6 to 15% narrower.", "Si₀.₇₅Ge₀.₂₅": {"valence": -0.55, "conduction": 0.63}}}, "binding_energy_eV": {"against a free O atom": {"with both in charge +2": {"HSE06": 7.09, "HISS": 7.29, "r²SCAN": 7.35}, "with both in charge 0": {"HSE06": 6.5, "HISS": 6.6, "r²SCAN": 6.78}, "at the valence edge": {"HSE06": 6.5, "HISS": 6.6, "r²SCAN": 6.78}, "at mid-gap": {"HSE06": 6.5, "HISS": 6.6, "r²SCAN": 6.78}, "at the conduction edge": {"HSE06": 6.5, "HISS": 6.6, "r²SCAN": 6.78}}}, "reaction_energy_at_mid-gap_eV": {"exchanging atoms with O₂ molecules": {"HSE06": -3.79, "HISS": -4.07, "r²SCAN": -3.95}, "from H₂O, giving off H₂": {"HSE06": -1.17, "HISS": -1.31, "r²SCAN": -1.47}}, "effect on the gap of Si₀.₇₅Ge₀.₂₅": {"bare, it is neutral across the gap; with the passivant, it is neutral across the gap": ["HSE06", "HISS", "TASK", "r²SCAN"]}, "lowest_held_charges_as_the_Fermi_level_rises_through_that_gap": {"bare": {"HSE06": ["0"], "HISS": ["0"], "TASK": ["0"], "r²SCAN": ["0"]}, "passivated": {"HSE06": ["0"], "HISS": ["0"], "TASK": ["0"], "r²SCAN": ["0"]}}, "charge_transition_levels_eV": {"bare": {"+2/0": {"HSE06": -0.84, "HISS": -0.78, "TASK": -1.26, "r²SCAN": -1.05}}, "passivated": {"+2/+1": {"HSE06": -0.8, "HISS": -0.71, "TASK": -1.36, "r²SCAN": -1.12}, "+1/0": {"HSE06": -0.29, "HISS": -0.16, "TASK": -0.4, "r²SCAN": -0.41}}}, "agreement_of_the_functionals": {"spread_of_the_binding_energy_at_mid-gap": "0.28 eV, or 4% of HSE06's binding energy", "all_give_the_reaction_with_the_elements_one_sign": true}, "bare_at_mid-gap_in_HSE06": [{"charge": "0", "net_spin_moment_mu_B": 0, "atoms": [{"atom": "Si90", "bonds_angstrom": {"O108": 1.689, "Si98": 2.312, "Si82": 2.382, "Si81": 2.382}, "bond_angles_degrees": [85.7, 102.8, 108.2, 114.0, 119.4, 125.8], "iao_charge": 0.47, "iao_charge_in_the_clean_stack": 0.47}, {"atom": "Si98", "bonds_angstrom": {"O203": 1.627, "O208": 1.648, "Ge95": 2.299, "Si90": 2.312}, "bond_angles_degrees": [103.3, 105.2, 109.0, 111.6, 111.7, 116.0], "iao_charge": 1.08, "iao_charge_in_the_clean_stack": 1.08}], "distances_across_the_defect_angstrom": {"Si90–Si98": 2.31}, "largest_move_of_a_host_atom_angstrom": {"within 5 Å": 0.0, "beyond": 0.01}, "included_correction_for_periodic_images_eV": 0.0}], "passivated_in_HSE06": [{"charge": "+2", "net_spin_moment_mu_B": 0, "atoms": [{"atom": "O209", "bonds_angstrom": {"Si98": 1.644, "Si90": 1.71}, "bond_angles_degrees": [100.2], "iao_charge": -0.88}, {"atom": "Si90", "bonds_angstrom": {"O209": 1.71, "O108": 1.934, "Si82": 2.321, "Si81": 2.324}, "bond_angles_degrees": [80.7, 107.1, 108.9, 109.5, 118.2, 124.5], "iao_charge": 0.88, "iao_charge_in_the_clean_stack": 0.47}, {"atom": "Si98", "bonds_angstrom": {"O203": 1.576, "O208": 1.586, "O209": 1.644, "O108": 1.724}, "bond_angles_degrees": [89.2, 106.9, 110.0, 112.1, 115.4, 120.1], "iao_charge": 1.81, "iao_charge_in_the_clean_stack": 1.08}, {"atom": "Ge95", "bonds_angstrom": {"Si84": 2.401, "Si85": 2.409, "Ge103": 2.528}, "bond_angles_degrees": [110.9, 114.8, 125.1], "iao_charge": 0.26, "iao_charge_in_the_clean_stack": -0.18}], "distances_across_the_defect_angstrom": {"Si90–Si98": 2.57}, "new_bonds_angstrom": {"Si90–O209": 1.71, "Si98–O108": 1.72, "Si98–O209": 1.64}, "broken_bonds_angstrom": {"Ge95–Si98": 3.36}, "largest_move_of_a_host_atom_angstrom": {"within 5 Å": 0.96, "beyond": 0.2}, "included_correction_for_periodic_images_eV": 0.21}, {"charge": "+1", "net_spin_moment_mu_B": 1, "atoms": [{"atom": "O209", "bonds_angstrom": {"Si98": 1.619, "Si90": 1.63}, "bond_angles_degrees": [134.5], "iao_charge": -0.91}, {"atom": "Si90", "bonds_angstrom": {"O209": 1.63, "O107": 1.853, "Si82": 2.308, "Si81": 2.327}, "bond_angles_degrees": [99.7, 106.3, 106.8, 107.5, 115.9, 119.3], "iao_charge": 0.92, "iao_charge_in_the_clean_stack": 0.47}, {"atom": "Si98", "bonds_angstrom": {"O203": 1.6, "O208": 1.609, "O209": 1.619, "O108": 1.64}, "bond_angles_degrees": [100.5, 106.0, 108.5, 108.6, 113.8, 119.4], "iao_charge": 1.81, "iao_charge_in_the_clean_stack": 1.08}, {"atom": "Ge95", "bonds_angstrom": {"Si84": 2.397, "Si85": 2.414, "Ge103": 2.502}, "bond_angles_degrees": [104.3, 113.0, 122.6], "iao_charge": -0.05, "iao_charge_in_the_clean_stack": -0.18}, {"atom": "O108", "bonds_angstrom": {"Si97": 1.627, "Si98": 1.64}, "bond_angles_degrees": [134.5], "iao_charge": -0.89, "iao_charge_in_the_clean_stack": -0.89}], "distances_across_the_defect_angstrom": {"Si90–Si98": 3.0}, "new_bonds_angstrom": {"Si90–O107": 1.85, "Si90–O209": 1.63, "Si98–O108": 1.64, "Si98–O209": 1.62}, "broken_bonds_angstrom": {"Si90–Si98": 3.0, "Si90–O108": 3.18, "Ge95–Si98": 3.53}, "largest_move_of_a_host_atom_angstrom": {"within 5 Å": 1.31, "beyond": 0.21}, "hirshfeld_spins": {"Ge95": 0.52}, "hyperfine_couplings_MHz": [{"atom": "Ge95", "isotope": "Ge-73", "isotropic": -118.0, "principal_values": [-174.1, -90.2, -89.5]}, {"atom": "Si80", "isotope": "Si-29", "isotropic": -40.1, "principal_values": [-48.5, -36.6, -35.2]}, {"atom": "Si96", "isotope": "Si-29", "isotropic": -26.9, "principal_values": [-33.7, -25.1, -21.8]}, {"atom": "O209", "isotope": "O-17", "isotropic": -16.4, "principal_values": [-21.0, -14.1, -14.0]}], "included_correction_for_periodic_images_eV": 0.06}, {"charge": "0", "net_spin_moment_mu_B": 0, "atoms": [{"atom": "O209", "bonds_angstrom": {"Si98": 1.62, "Si90": 1.629}, "bond_angles_degrees": [129.8], "iao_charge": -0.93}, {"atom": "Si90", "bonds_angstrom": {"O209": 1.629, "O108": 1.679, "Si82": 2.348, "Si81": 2.376}, "bond_angles_degrees": [91.3, 95.8, 107.3, 107.9, 112.5, 134.9], "iao_charge": 1.03, "iao_charge_in_the_clean_stack": 0.47}, {"atom": "Si98", "bonds_angstrom": {"O203": 1.613, "O209": 1.62, "O208": 1.63, "Ge95": 2.287}, "bond_angles_degrees": [92.5, 109.5, 109.8, 112.6, 113.9, 117.5], "iao_charge": 1.47, "iao_charge_in_the_clean_stack": 1.08}], "distances_across_the_defect_angstrom": {"Si90–Si98": 2.94}, "new_bonds_angstrom": {"Si90–O209": 1.63, "Si98–O209": 1.62}, "broken_bonds_angstrom": {"Si90–Si98": 2.94}, "largest_move_of_a_host_atom_angstrom": {"within 5 Å": 0.35, "beyond": 0.11}, "included_correction_for_periodic_images_eV": 0.0, "near_atoms_angstrom": {"O209": [0.38, -0.11, -0.24], "Si98": [0.57, 1.09, 0.83], "Si90": [-0.95, -0.98, -0.6], "O108": [-1.54, -1.04, 0.97], "O208": [-0.82, 1.86, 1.21], "O203": [1.26, 0.52, 2.17], "Ge95": [2.05, 2.2, -0.51], "Si81": [-2.31, 0.32, -2.04], "Si82": [0.31, -2.43, -1.95], "Si99": [-2.0, 2.86, 0.68], "Si97": [-3.05, -1.65, 1.03], "Si85": [3.11, 0.46, -1.88], "Si77": [1.68, -0.94, -3.23], "Si123": [2.56, -0.22, 2.76], "Si84": [0.47, 3.18, -2.03], "O171": [2.96, -1.57, 1.95], "O107": [-2.77, -2.73, -0.17], "Ge91": [-3.62, 1.7, -0.62], "H106": [-0.78, -4.07, 1.37], "Ge103": [3.23, 3.59, 1.14], "O200": [1.0, 3.87, 3.36]}}], "higher_forms_with_the_passivant": {"charge +2": {"r²SCAN": [{"eV_higher": 0.52, "net_spin_moment_mu_B": 0, "new_bonds_angstrom": {"Si90–O107": 1.84, "Ge95–O209": 1.91, "Si98–O108": 1.76, "Si98–O209": 1.6}, "broken_bonds_angstrom": {"Si90–Si98": 2.97, "Ge95–Si98": 3.07}}]}, "charge 0": {"r²SCAN": [{"eV_higher": 0.11, "net_spin_moment_mu_B": 0, "new_bonds_angstrom": {"Si82–O209": 1.64, "Si90–O209": 1.61}, "broken_bonds_angstrom": {"Si82–Si90": 3.12}}, {"eV_higher": 0.32, "net_spin_moment_mu_B": 0, "new_bonds_angstrom": {"Si81–O209": 1.63, "Si90–O209": 1.62}, "broken_bonds_angstrom": {"Si81–Si90": 3.21}}]}}, "run_times": ["r²SCAN relaxation in our DFT code, 10 runs (208 atoms): 37 to 381 s each on 16 vCPUs (AMD EPYC, Intel Xeon).", "search of the defect's forms with the learned potential PET-MAD, 4 runs (208 to 209 atoms): 180 to 478 s each on 16 vCPUs (AMD EPYC, Intel Xeon).", "r²SCAN single point with a search for lower states in our DFT code, 3 runs (208 atoms): 97 to 121 s each on 16 vCPUs (AMD EPYC, Intel Xeon).", "r²SCAN rough single points on the proposed forms in our DFT code, 8 runs (208 to 209 atoms): 48 to 109 s each on 16 vCPUs (AMD EPYC, AMD EPYC 9755, Intel Xeon).", "relaxations with a learned potential, and not DFT, 8 runs (208 to 209 atoms): 6 to 8 s each on one shared H100.", "r²SCAN relaxation in our DFT code, 17 runs (208 to 209 atoms): 11 to 19 s each on one H100.", "HSE06 relaxation in our DFT code (208 atoms): 221 s on 16 vCPUs (AMD EPYC).", "HSE06 single point with a search for lower states in our DFT code, 5 runs (208 to 209 atoms): 29 to 34 s each on one H100.", "HSE06 relaxation in our DFT code, 3 runs (208 atoms): 13 to 29 s each on one H200.", "HSE06 single point with a search for lower states in our DFT code (208 atoms): 27 s on one H200.", "HISS single point with a search for lower states in our DFT code, 2 runs (208 atoms): 42 to 58 s each on one H200.", "HISS single point with a search for lower states in our DFT code, 4 runs (208 to 209 atoms): 44 to 46 s each on one H100.", "TASK single point with a search for lower states in our DFT code, 2 runs (208 atoms): 91 to 361 s each on 16 vCPUs (AMD EPYC, Intel Xeon).", "TASK single point with a search for lower states in our DFT code, 4 runs (208 to 209 atoms): 11 to 13 s each on one H100.", "r²SCAN single point with a search for lower states in our DFT code, 3 runs (209 atoms): 10 to 12 s each on one H100.", "HSE06 relaxation in our DFT code, 3 runs (209 atoms): 15 to 23 s each on one H100."]}